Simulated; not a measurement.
{"step": "Si–Si + H₂ → Si–H + H–Si", "site": "a vacancy of O", "place": "0.9 Å into the Si₀.₇₅Ge₀.₂₅ from interface 1, strained Si₀.₇₅Ge₀.₂₅(001) under SiO₂", "stack": "SiO₂ on strained Si₀.₇₅Ge₀.₂₅(001)", "series": ["the reactions of one O vacancy (at O208, a vacancy of O) in a stack of SiO₂ on strained Si₀.₇₅Ge₀.₂₅(001), by the reagent", "the step Si–Si + H₂ → Si–H + H–Si, at the O vacancy of amorphous SiO₂ in a stack of SiO₂ on strained Si₀.₇₅Ge₀.₂₅(001), by its depth at interface 1, strained Si₀.₇₅Ge₀.₂₅(001) under SiO₂", "Si–Si + H₂ → Si–H + H–Si, at the vacancy that O208 leaves in a stack of SiO₂ on Si(001) (model 3), and in stacks of the same bonding, by the channel's share of Ge"], "model": "The clean cell has 208 atoms and is 10.9 × 10.9 Å in the plane. It repeats 18 Å of Si₀.₇₅Ge₀.₂₅ and 12 Å of amorphous SiO₂, with no vacuum. In the plane the Si₀.₇₅Ge₀.₂₅ has r²SCAN's lattice constant of Si (a = 5.444 Å). The alloy is ordered, but its atoms that bond to the film's anions are all Si, and so are those that bear H. Its band edges are those of a 16-atom cell of another order, which in r²SCAN lay within 0.06 eV (about 10% of the gap) of the mean of six random 64-atom ones. The film is one small, fully bonded network of about 2.2 g/cm³, which stands in for the glass. The channel's atoms with one, two and three bonds to O number 2, 5 and 2 at interface 1, and 2, 5 and 0 at interface 2. The cell has the bonds of a model of SiO₂ on Si(001). That is one of 48 networks that were annealed by switching bonds under a model of springs, with six H atoms on chosen sorts of site. The learned potential PET-MAD relaxed the lowest, and r²SCAN chose among eight for a low energy, a clean gap, a small field in the channel and a usual density. The cell was aged until 47 anneals and pushes with PET-MAD proposed nothing that r²SCAN put 0.01 eV lower. r²SCAN then relaxed its atoms and its period. A real interface has many local structures, and this is only one. The disorder of so small a cell leaves a built-in field of about 0.5 V/nm in the film, in HSE06, which shifts its levels with depth. The alloy's order has two planes of pure Si and two of half Ge in turn, which a trend with depth will follow. The three planes beside interface 2 have no Ge.", "method": "Plane-wave PAW DFT in our DFT code, with waves that fade out about a cutoff of 510 eV and end at 561, the one k-point (¼, ¼, ¼) and 0.01 eV of Gaussian smearing. A model of springs sketched routes for this step, with its possible partners and the sides from which they meet. A learned potential followed those, and proposed 3 routes. The meta-GGA r²SCAN took a single point at each one's top, and relaxed the ends of the lowest 2, with all atoms free in a fixed lattice. It ran a climbing-image nudged elastic band of five inner images on 2 of them, and the one with about the lowest top is given, with a preference for the named bonds and for low ends. The screened hybrid HSE06 then relaxed that route's ends and band again. The values in the double range-separated hybrid HISS are single points on HSE06's structures. The values in r²SCAN+rVV10 and the GGA RPBE are single points on r²SCAN's structures. The periodic images of each stage's fitted dipole are removed by this study's own model of layered dielectrics. Every functional's start, top and end were solved with a search for lower electronic states. This is one step at one site of one model, and another mechanism can be lower. The energies have no vibrations, tunnelling or temperature.", "known_errors": "Against 10 measured activation energies of H₂'s reaction with dangling bonds and of the H's loss, with zero-point terms, HSE06 was 0.35 eV off on average (16% of their size). That missed our marks, but beat predicting no change between like cases. The others' mean misses were: HISS 0.36 eV (17%), r²SCAN 0.39 eV (18%). At the Si and Ge of a channel, its barriers counted from H₂ in the gas were on average 0.33 eV too low (21%), and its energies to free an H atom 0.48 eV too high (18%). Some of the measured barriers count from H₂ dissolved in the oxide, which could move that first error by 0.1 eV (6%) either way. Those are all in Si, SiGe, SiC or SiO₂, and no other material's, passivant's or step's energy was checked. In 162 cases drawn at random, a wider search from another seed found a top over 0.1 eV lower in r²SCAN for 11, by up to 1.05 eV (65% of its barrier). In 124 cases, VASP's r²SCAN barrier on the same structures differed by 0.01 eV on average (0.9%). A site alone was relaxed once from the clean stack's structure, with no search for lower forms. ", "notes": ["In r²SCAN another route's start, with the reactants placed otherwise, lies 0.07 eV under this one's, so the barrier from there is that much higher."], "conventions": "The reaction energy is the end's less the start's. Each is this route's own local minimum, with the reactants or the products side by side, and their lowest form can lie well under it. Atoms keep their numbers in the clean stack, but for added ones and the site's own H, which follow those, and z runs across the layers. Each near atom is given in one periodic image, so a bond may cross the cell's edge. An IAO charge is an atom's charge in our DFT code's intrinsic atomic orbitals.", "bonds_in_HSE06": {"broken": ["Si98–Si99", "H209–H210"], "formed": ["Si98–H210", "Si99–H209"]}, "barrier_eV": {"HSE06": 1.47, "HISS": 1.58, "r²SCAN": 1.42, "r²SCAN+rVV10": 1.42, "RPBE": 1.47}, "reverse_barrier_eV": {"HSE06": 2.07, "HISS": 2.33, "r²SCAN": 2.04, "r²SCAN+rVV10": 2.01, "RPBE": 1.76}, "reaction_energy_eV": {"HSE06": -0.59, "HISS": -0.75, "r²SCAN": -0.62, "r²SCAN+rVV10": -0.6, "RPBE": -0.28}, "eV over the neutral site alone and H₂ in the gas": {"start": {"HSE06": 0.18, "HISS": 0.13, "r²SCAN": 0.18, "r²SCAN+rVV10": 0.09, "RPBE": 0.48}, "top": {"HSE06": 1.65, "HISS": 1.7, "r²SCAN": 1.6, "r²SCAN+rVV10": 1.51, "RPBE": 1.95}, "end": {"HSE06": -0.42, "HISS": -0.62, "r²SCAN": -0.44, "r²SCAN+rVV10": -0.51, "RPBE": 0.2}}, "agreement_of_the_functionals": {"spread_of_the_barrier": "0.16 eV, or 11% of HSE06's barrier", "all_give_the_reaction_energy_one_sign": true}, "paths": {"HSE06": {"distance_along_it_angstrom": [0.0, 1.05, 2.88, 3.93, 5.14, 6.94, 8.4], "uncorrected_energy_eV": [0.0, 0.0, 0.06, 0.09, 0.19, 1.47, -0.59], "lengths_angstrom": {"Si98–Si99": [2.6, 2.6, 2.6, 2.6, 2.65, 3.11, 3.68], "Si98–H210": [3.13, 3.73, 3.1, 3.04, 2.7, 1.75, 1.48], "Si99–H209": [3.02, 2.88, 3.05, 3.05, 2.71, 2.11, 1.48], "H209–H210": [0.74, 0.74, 0.74, 0.74, 0.74, 0.89, 1.92]}}, "r²SCAN": {"distance_along_it_angstrom": [0.0, 0.57, 1.38, 2.12, 2.81, 3.7, 4.42], "uncorrected_energy_eV": [0.0, 0.04, 0.3, 0.85, 1.42, -0.27, -0.62], "lengths_angstrom": {"Si98–Si99": [2.61, 2.63, 2.72, 2.91, 3.09, 3.38, 3.67], "Si98–H210": [2.78, 2.79, 2.6, 2.23, 1.76, 1.49, 1.48], "Si99–H209": [2.86, 2.8, 2.62, 2.45, 2.1, 1.5, 1.48], "H209–H210": [0.74, 0.74, 0.74, 0.76, 0.9, 1.65, 1.93]}}}, "hydrogen's_vibrations_in_r²SCAN": {"moving_atoms_with_all_others_held": ["H209", "H210"], "harmonic_modes_per_cm": {"start": [187, 227, 342, 455, 558, 4424], "top": ["927i", 319, 868, 983, 1475, 2229], "end": [557, 613, 718, 896, 2169, 2208], "H₂ in the gas": [4437]}, "zero_point_energy_to_add_eV": {"barrier": {"H": -0.02, "D": -0.014}, "top_over_H₂_in_the_gas": {"H": 0.09, "D": 0.06}, "reverse_barrier": {"H": -0.08, "D": -0.056}, "reaction_energy": {"H": 0.06, "D": 0.042}}}, "rates": {"about": "Estimates as (kT/h) exp(−barrier/kT), with any zero-point term above, and with no entropy or tunnelling. They are for atoms that already lie as at that end, so the supply of a reactant isn't in them. A barrier under 0.15 eV has none, nor has a path with no top between its ends, or an end that is held or that lies over a dip. The isotope ratio is from the harmonic partition functions of the modes above. An error of 0.1 eV is a factor of 18 at 125 °C, and of 6 at 400 °C.", "forward at 125 °C": {"log10_per_second": {"HSE06": -5.4, "HISS": -6.8, "r²SCAN": -4.8, "r²SCAN+rVV10": -4.8, "RPBE": -5.4}, "spread_in_decades": 2.0, "rate_over_that_with_D_for_every_moving_H": 2.2}, "forward at 400 °C": {"log10_per_second": {"HSE06": 2.3, "HISS": 1.5, "r²SCAN": 2.7, "r²SCAN+rVV10": 2.7, "RPBE": 2.3}, "spread_in_decades": 1.2, "rate_over_that_with_D_for_every_moving_H": 2.1}, "reverse at 125 °C": {"log10_per_second": {"HSE06": -12.3, "HISS": -15.6, "r²SCAN": -11.9, "r²SCAN+rVV10": -11.5, "RPBE": -8.3}, "spread_in_decades": 7.3, "rate_over_that_with_D_for_every_moving_H": 2.1}, "reverse at 400 °C": {"log10_per_second": {"HSE06": -1.8, "HISS": -3.7, "r²SCAN": -1.5, "r²SCAN+rVV10": -1.3, "RPBE": 0.6}, "spread_in_decades": 4.3, "rate_over_that_with_D_for_every_moving_H": 1.7}}, "electrons_in_HSE06": {"gap of Si₀.₇₅Ge₀.₂₅, eV": 0.91, "start": {"iao_charges": {"H209": 0.02, "H210": -0.01, "Si99": 0.58, "Si98": 0.57}}, "top": {"iao_charges": {"H209": 0.08, "H210": 0.0, "Si99": 0.36, "Si98": 0.74}, "localised orbitals over the valence edge of Si₀.₇₅Ge₀.₂₅": [{"eV": -0.61, "spin": "both", "filling": 1.0, "largest_shares": {"Si99": 0.16, "H209": 0.08, "H210": 0.06, "Si92": 0.05}}]}, "end": {"iao_charges": {"H209": -0.14, "H210": -0.1, "Si99": 0.73, "Si98": 0.66}}}, "ends_in_HSE06": {"start": [{"atom": "H209", "bonds_angstrom": {"H210": 0.745}}, {"atom": "H210", "bonds_angstrom": {"H209": 0.745}}, {"atom": "Si99", "bonds_angstrom": {"O190": 1.657, "Si92": 2.359, "Ge91": 2.398, "Si98": 2.604}, "bond_angles_degrees": [99.0, 103.5, 105.1, 107.5, 110.1, 129.1]}, {"atom": "Si98", "bonds_angstrom": {"O203": 1.66, "Ge95": 2.32, "Si90": 2.328, "Si99": 2.604}, "bond_angles_degrees": [97.5, 101.6, 107.8, 109.2, 111.7, 128.9]}], "end": [{"atom": "H209", "bonds_angstrom": {"Si99": 1.479}}, {"atom": "H210", "bonds_angstrom": {"Si98": 1.481}}, {"atom": "Si99", "bonds_angstrom": {"H209": 1.479, "O190": 1.634, "Si92": 2.329, "Ge91": 2.342}, "bond_angles_degrees": [101.8, 102.9, 106.5, 111.2, 115.5, 116.7]}, {"atom": "Si98", "bonds_angstrom": {"H210": 1.481, "O203": 1.649, "Ge95": 2.3, "Si90": 2.319}, "bond_angles_degrees": [98.0, 103.3, 109.7, 111.9, 113.1, 119.1]}]}, "near_atoms_in_HSE06_angstrom": {"start": {"H210": [-2.06, -0.31, 0.34], "H209": [-2.65, 0.02, 0.65], "Si98": [0.33, 0.22, -1.6], "O203": [1.17, -0.42, -0.32], "O108": [-1.36, -1.96, -1.26], "O188": [2.06, -1.44, 1.85], "Si99": [-1.71, 1.83, -1.57], "O157": [-0.48, -1.67, 2.6], "Si123": [2.49, -1.09, 0.35], "Si90": [-0.68, -1.54, -2.74], "O200": [1.04, 2.94, 1.05], "O190": [-2.5, 2.5, -0.28], "Si127": [1.01, -2.25, 2.77], "O166": [-2.12, 0.31, 3.12], "Ge95": [2.04, 1.18, -2.84], "Si124": [-1.92, -1.31, 3.25], "O152": [3.77, -0.07, 0.41], "Si97": [-2.88, -2.56, -1.22], "O177": [-3.08, -2.05, 2.42], "Ge103": [3.25, 2.61, -1.2], "Ge91": [-3.45, 0.82, -2.89], "Si92": [-0.87, 3.52, -2.98], "O197": [-3.35, -3.26, 0.16], "Si81": [-2.14, -0.54, -4.32], "Si131": [-3.88, 3.02, 0.4], "Si102": [-4.5, -0.97, -1.74], "H109": [-4.98, -0.59, -0.39], "Si84": [0.59, 2.32, -4.35], "Si100": [0.27, 5.01, -1.61], "O191": [-4.96, 1.8, 0.44], "Si85": [3.27, -0.45, -4.16], "O196": [-4.5, 4.32, -0.37]}, "top, those over 0.1 Å from the start": {"H210": [0.0, 0.0, 0.0], "H209": [-0.48, 0.57, -0.49], "Si98": [0.66, -0.12, -1.62], "O203": [1.83, -0.97, -0.83], "O188": [2.01, -1.37, 1.74], "Si123": [2.84, -1.29, 0.37], "O166": [-2.1, 0.39, 2.98], "Si124": [-1.93, -1.23, 3.13], "O152": [3.98, -0.16, 0.55], "O177": [-3.06, -1.96, 2.26], "O197": [-3.44, -3.3, 0.1], "O191": [-4.92, 1.81, 0.53]}, "end, those over 0.1 Å from the start": {"H210": [0.26, 0.25, -0.22], "H209": [-0.97, 1.03, -1.46], "Si98": [0.84, -0.26, -1.48], "O203": [2.1, -1.19, -0.97], "O188": [2.0, -1.38, 1.67], "Si99": [-2.01, 2.05, -1.7], "Si123": [2.95, -1.38, 0.38], "Si127": [1.01, -2.21, 2.64], "O166": [-2.09, 0.4, 2.97], "Si124": [-1.92, -1.22, 3.12], "O152": [4.04, -0.19, 0.6], "O177": [-3.05, -1.94, 2.25], "Ge103": [3.29, 2.52, -1.16], "Ge91": [-3.58, 0.85, -2.97], "Si92": [-0.9, 3.63, -3.01], "O197": [-3.45, -3.3, 0.11], "H109": [-4.87, -0.52, -0.4], "O191": [-4.93, 1.82, 0.57]}}, "other_routes_in_r²SCAN": ["Its top lies 0.23 eV over the given one's."], "run_times": ["r²SCAN relaxation in our DFT code (208 atoms): 37 s on 16 vCPUs (AMD EPYC).", "r²SCAN single point with a search for lower states in our DFT code, 5 runs (207 to 209 atoms): 87 to 234 s each on 16 vCPUs (AMD EPYC, Intel Xeon).", "sketches of the reaction's routes from a model of springs, 2 runs: 4 to 7 s each on 2 vCPUs (AMD EPYC).", "searches for saddles and their ends with a learned potential, and not DFT, 2 runs (209 atoms): 11 to 29 s each on one shared H100.", "r²SCAN single point in our DFT code, 8 runs (209 atoms): 36 to 65 s each on 16 vCPUs (AMD EPYC 9755, Intel Xeon, Intel Xeon 6975P-C, Intel Xeon Platinum 8488C).", "r²SCAN relaxation of a reaction's end in our DFT code, 15 runs (207 to 209 atoms): 56 to 183 s each on 16 vCPUs (AMD EPYC, AMD EPYC 9755, Intel Xeon).", "r²SCAN elastic band in our DFT code, 4 runs (209 atoms): 854 to 1,580 s each on 16 vCPUs (AMD EPYC, AMD EPYC 9755, Intel Xeon).", "HSE06 relaxation in our DFT code (208 atoms): 221 s on 16 vCPUs (AMD EPYC).", "HSE06 single point with a search for lower states in our DFT code, 5 runs (207 to 209 atoms): 29 to 34 s each on one H100.", "HSE06 relaxation of a reaction's end in our DFT code, 2 runs (209 atoms): 306 to 1,454 s each on 16 vCPUs (AMD EPYC 9755, Intel Xeon).", "HSE06 elastic band in our DFT code (209 atoms): 2,900 s on 32 vCPUs (AMD EPYC).", "HSE06 relaxation of a reaction's end in our DFT code (207 atoms): 14 s on one H100.", "HISS single point with a search for lower states in our DFT code, 4 runs (207 to 209 atoms): 44 to 45 s each on one H100.", "HISS single point with a search for lower states in our DFT code (208 atoms): 58 s on one H200.", "RPBE single point with a search for lower states in our DFT code, 5 runs (207 to 209 atoms): 51 to 211 s each on 16 vCPUs (AMD EPYC, AMD EPYC 9755, Intel Xeon).", "r²SCAN+rVV10 single point with a search for lower states in our DFT code, 5 runs (207 to 209 atoms): 75 to 378 s each on 16 vCPUs (AMD EPYC, AMD EPYC 9755, Intel Xeon).", "r²SCAN displacements of hydrogen in our DFT code, 3 runs (209 atoms): 235 to 507 s each on 16 vCPUs (AMD EPYC, Intel Xeon, Intel Xeon 6975P-C).", "search of the reaction's routes with the learned potential PET-MAD (209 atoms): 672 s on 16 vCPUs (Intel Xeon)."]}